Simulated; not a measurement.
{"title": "Diffusion of Y through TaB₂, by Ta vacancies", "series": ["Guests in TaB₂, on the Ta site", "Y in conducting borides, oxides and phosphides, on a metal's site"], "method": "Plane-wave PAW DFT in our DFT code, in a neutral periodic cell of the ideal crystal, of fixed size, at 0 K, with no zero-point energy or spin–orbit coupling. The learned potentials PET-MAD-S 1.6 and PET-OMat-S 1.0 proposed starting structures, and give none of the values. r²SCAN relaxed them with quicker settings: a 2×2×2 k-mesh, a smearing of 0.2 eV, coarser grids, larger cores for a host's late metals, and plane waves that fade out around 390 eV. r²SCAN's energies are single points at those structures, on a 6×6×5 mesh (interpolated from a coarser one) with that cutoff at 390 eV and a search for lower electronic and magnetic states, and are extrapolated from a smearing of 0.1 eV to none. PBEsol, RPBE and optB86b-vdW gave single points on the coarse mesh, with spin only where r²SCAN has moments and with those structures stretched to each one's own lattice, and take r²SCAN's correction for the mesh. Tantalum has 13 valence electrons.", "search": "As the barrier was high, each potential led a search of its own. In the one that is kept, the potential found 17 forms and tried 76 paths between them. Over both, r²SCAN made 33 relaxations, screened the saddles that could matter by single points, and made 18 climbing-image elastic bands, from bent starts. No saddle's vibrations were calculated. The search allows one vacancy, within 5.6 Å of the guest, and at most one host atom on a wrong site, so it leaves out clusters of vacancies. This is diffusion through the perfect lattice, while in a real film grain boundaries are often much faster.", "definitions": "The migration barrier is the highest saddle of the lowest path found on which the guest can travel without end, over the defect's lowest form. The pair has to travel as a whole, so the vacancy must also get round the guest, or leave it and come back. A binding energy is positive where the two attract. The activation energies are the highest saddle over the lone guest on its site, with and without the cost of making the vacancy, and hold at low temperature while few guests are paired. But where a vacancy costs less than the binding energy, most guests on these sites are paired in equilibrium, so the one with equilibrium vacancies counts from the pair, and equals the migration barrier. Clusters aren't allowed for. A guest that prefers another sort of site has to pay that difference too. A removed host atom joins its own pure element (body-centred cubic Ta; α-rhombohedral B), so energies for different sites aren't for one equilibrium. A relaxation volume is by how much the defect would swell the crystal at a fixed shape (which the bulk modulus also assumes), and directions are on the conventional cell's three axes.", "known_errors": "Against measurements, the main method's activation energies with equilibrium vacancies, taken at a pure element's chemical potential or midway between the two and not at these records' narrower limits, were 51% off on average (2.25 eV, and at worst 101% too high, for Mo in MoSi₂) for 10 cases in TiC, ZrC, NbC, NiAl, MoSi₂, TiSi₂, CoSi₂ and TiN, and 9 were too high. That misses our mark for the values. The other functionals erred alike. The cell's size and the search's limits explain a part. The rest, which wasn't tested, is probably that real samples are off stoichiometry, and diffuse by clusters of defects or along boundaries. So diffusion in a real film may be many decades faster. The barrier wasn't checked apart from the other terms. In tests, a final mesh 1.6 times as dense moved 9 barriers by 0.01 eV on average (0.4% of their size, and 0.03 eV at most), and 21 vacancies' formation energies by 0.03 eV on average (1.4% of their size, and 0.13 eV at most). Cells of twice the size moved 14 barriers by 0.09 eV on average (3.0% of their size, and 0.39 eV at most), and 12 vacancies' formation energies by 0.07 eV on average (2.3% of their size, and 0.29 eV at most). VASP in our DFT code's place moved 7 barriers by 0.01 eV on average (0.3% of their size, and 0.02 eV at most), and 4 vacancies' formation energies by 0.01 eV on average (0.3% of their size, and 0.02 eV at most). The search can miss a lower path or form. Of 53 routes that a test searched again, twice as hard and with other potentials, 4 ended with a saddle or a resting form over 0.1 eV lower, and 2 with one that much higher, by up to 23% of the barrier. Binding energies are less sure in proportion. The denser mesh moved 7 of them by 0.03 eV on average (9% of their size, and 0.06 eV at most), and the larger cells moved 10 by 0.04 eV (10%, and 0.14 eV at most).", "host": {"name": "TaB₂", "structure": "AlB₂ type", "space_group": "P6/mmm (191)", "r²SCAN lattice constants, Å": [3.09, 3.09, 3.304], "r²SCAN bulk modulus, GPa": 315, "supercell": "192 sites, at least 12.36 Å from their images", "formation energy, eV per atom": {"r²SCAN": -0.68, "PBEsol": -0.71, "RPBE": -0.63, "optB86b-vdW": -0.66}, "r²SCAN mean Bader charges, e": {"Ta": 1.53, "B": -0.76}}, "values": {"migration barrier, eV": {"r²SCAN": 6.22, "PBEsol": 6.51, "RPBE": 6.01, "optB86b-vdW": 6.16}, "vacancy's formation energy, eV": {"against pure Ta": {"r²SCAN": 0.17, "PBEsol": 0.76, "RPBE": 0.18, "optB86b-vdW": 0.42}}, "binding energy of the lowest pair, eV": {"r²SCAN": 0.01, "PBEsol": 0.0, "RPBE": 0.0, "optB86b-vdW": 0.0}, "activation energy at a fixed concentration of vacancies, eV": {"r²SCAN": 6.21, "PBEsol": 6.52, "RPBE": 6.01, "optB86b-vdW": 6.15}, "r²SCAN binding energy of a pair 5.35 Å apart, eV": 0.01, "the path's highest hop that moves the guest": {"in which": "the guest moves 3.02 Å", "its top over the lowest pair, eV": {"r²SCAN": 5.68, "PBEsol": 5.89, "RPBE": 5.48, "optB86b-vdW": 5.63}}, "directions": "That barrier is for travel within the (0 0 1) plane or any equivalent. A vacancy that goes further than 5.6 Å from the guest wasn't tried, and might open more directions at that barrier.", "migration barrier in all three dimensions (an upper bound), eV": {"r²SCAN": 9.72, "PBEsol": 10.01, "RPBE": 9.18, "optB86b-vdW": 9.65}, "agreement": "r²SCAN, PBEsol, RPBE and optB86b-vdW put the migration barrier from 6.01 to 6.51 eV, a spread of 8% of r²SCAN's value."}, "rates": {"about": "Each is log₁₀ of a rate in s⁻¹, as ν exp(−E/kT) with that functional's energy. ν is 4.2 THz, the frequency in a sine-shaped well of the limiting hop's r²SCAN height, length and mass. That leaves out the entropy and the number of equivalent hops, which can add two or more decades, and an error of 0.1 eV is 0.75 decades at 400 °C.", "one pair's passages over the highest saddle": {"100 °C": {"r²SCAN": -71.4, "PBEsol": -75.4, "RPBE": -68.6, "optB86b-vdW": -70.5}, "400 °C": {"r²SCAN": -33.9, "PBEsol": -36.1, "RPBE": -32.4, "optB86b-vdW": -33.5}, "800 °C": {"r²SCAN": -16.6, "PBEsol": -18.0, "RPBE": -15.6, "optB86b-vdW": -16.3}}}, "the lowest form, in r²SCAN": {"form": "The guest is on a site of Ta, 0.0 Å from its centre. Empty site: Ta (5.3 Å from the guest).", "guest's nearest atoms' distances, Å": {"B": [2.48, 2.48, 2.48, 2.48, 2.48, 2.48, 2.48, 2.48, 2.48, 2.48, 2.48, 2.48], "Ta": [3.11, 3.11, 3.11, 3.11, 3.12, 3.12]}, "guest's Bader charge, e": 1.5, "guest's Bader volume, Å³": 11.0, "guest's moment, μB": 0.0, "relaxation volume, Å³": 1.9, "atoms around the guest (x y z from it, Å)": "B 1.57 0.91 -1.69; B -1.56 -0.90 -1.70; B 1.56 -0.90 1.70; B -1.57 0.91 1.69; B -1.57 0.91 -1.69; B 1.57 0.91 1.69; B -1.56 -0.90 1.70; B 1.56 -0.90 -1.70; B 0.00 1.81 1.69; B 0.00 1.81 -1.69; B 0.00 -1.82 1.69; B 0.00 -1.82 -1.69; Ta -3.11 0.00 0.00; Ta 3.11 0.00 0.00; Ta -1.55 -2.70 0.00; Ta 1.55 -2.70 0.00; Ta -1.56 2.70 0.00; Ta 1.56 2.70 0.00; Ta 0.00 -0.01 3.33; Ta 0.00 -0.01 -3.33"}, "the highest saddle, in r²SCAN": {"on a hop in which": "an atom of Ta moves 3.04 Å", "that atom's nearest atoms' distances, Å": {"B": [2.11, 2.11, 2.19, 2.19, 2.65, 2.65, 2.72, 2.72], "Ta": [2.64]}, "guest's nearest atoms' distances, Å": {"B": [2.46, 2.46, 2.47, 2.47, 2.49, 2.49, 2.49, 2.49, 2.51, 2.51, 2.51, 2.51], "Ta": [3.08, 3.09, 3.15, 3.16, 3.18]}, "guest's Bader charge, e": 1.54, "guest's Bader volume, Å³": 11.2, "guest's moment, μB": 0.0, "relaxation volume, Å³": 10.4, "atoms around the guest (x y z from it, Å)": "B -0.03 -1.77 -1.71; B -0.03 -1.77 1.71; B 1.55 -0.92 -1.68; B 1.55 -0.92 1.68; B 1.53 0.95 -1.72; B 1.53 0.95 1.72; B -1.60 -0.86 -1.70; B -1.60 -0.86 1.70; B -0.04 1.85 -1.69; B -0.04 1.85 1.69; B -1.60 0.95 -1.68; B -1.60 0.95 1.68; Ta 3.07 0.23 0.00; Ta -1.60 -2.64 0.00; Ta -3.15 0.06 0.00; Ta 1.49 2.78 0.00; Ta -1.60 2.75 0.00; Ta -0.06 0.06 -3.36; Ta -0.06 0.06 3.36"}, "path": {"about": "Energies here are r²SCAN's with the quicker settings, over form A, which is the lowest with the final ones. These hops can be repeated without end, and each round advances the guest by 1.55 Å along [1 0 0] on average.", "forms": {"A": {"energy, eV": 0.0, "form": "The guest is on a site of Ta, 0.0 Å from its centre. Empty site: Ta (5.3 Å from the guest)."}, "B": {"energy, eV": 0.34, "form": "The guest is on a site of Ta, 0.03 Å from its centre. Empty site: Ta (3.1 Å from the guest)."}}, "hops": [{"from": "A", "to": "B", "in which": "an atom of Ta moves 3.04 Å", "top, eV": 6.05}, {"from": "B", "to": "B", "in which": "the guest moves 3.02 Å", "top, eV": 5.61}, {"from": "B", "to": "A", "in which": "an atom of Ta moves 3.04 Å", "top, eV": 6.05}]}, "notes_on_the_results": {"doubts": ["In r²SCAN this ideal crystal would gain by forming vacancies at any chemical potentials, so a real one probably differs from it, and nothing is given for an equilibrium."]}, "run_times": ["r²SCAN relaxation of the perfect supercell, in our DFT code (192 atoms): 106 s on 16 vCPUs (AMD EPYC).", "r²SCAN single points at the full cutoff, on the fine mesh with a search for lower electronic states, and on the coarse mesh, in our DFT code, 2 runs (191 to 192 atoms): 726 to 793 s each on 16 vCPUs (AMD EPYC).", "single points in PBEsol, RPBE, optB86b-vdW, in our DFT code, 2 runs (191 to 192 atoms): 202 to 213 s each on 8 vCPUs (AMD EPYC).", "relaxations of a reference crystal or molecule in each functional, in our DFT code, 8 runs (1 to 36 atoms): 5 to 49 s each on 8 vCPUs (AMD EPYC, Intel Xeon).", "a search for forms and paths with the learned potential PET-OMat-S 1.0, which only proposes structures (191 atoms): 1,017 s on 8 vCPUs (AMD EPYC).", "a stretch of the search for the lowest path, which is many r²SCAN relaxations and elastic bands, in our DFT code, 2 runs (191 atoms): 106 to 454 s each on one H100.", "a search for forms and paths with the learned potential PET-MAD-S 1.6, which only proposes structures (191 atoms): 3,689 s on 8 vCPUs (AMD EPYC).", "r²SCAN single points at the full cutoff, on the fine mesh with a search for lower electronic states, and on the coarse mesh, in our DFT code, 7 runs (191 to 192 atoms): 30 to 80 s each on one H100.", "single points in PBEsol, RPBE, optB86b-vdW, in our DFT code, 2 runs (191 to 192 atoms): 14 to 81 s each on one H100.", "a search for single sites' forms with the learned potential PET-OMat-S 1.0, which only proposes structures, 2 runs (191 to 192 atoms): 89 to 785 s each on 4 vCPUs (AMD EPYC).", "r²SCAN relaxations of one site, in our DFT code, 2 runs (191 to 192 atoms): 99 to 107 s each on 8 vCPUs (AMD EPYC, AMD EPYC 9755)."]}